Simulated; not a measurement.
{"formula": "IrSb3", "space_group": "Im-3", "property": "Seebeck coefficient against doping and temperature", "of": {"carriers": "holes"}, "method": {"name": "Boltzmann equation at a constant relaxation time, on HSE06's bands with spin–orbit coupling, as our own script fitted them to its levels and r²SCAN's", "program": "The DFT code and BoltzTraP2 26.3.1", "known_error": "In our tests on 16 doped crystals with gaps under 1 eV in r²SCAN, it missed 66 measured coefficients by 20 μV/K in the median, and nine in ten by under 70."}, "notes": ["BoltzTraP2 interpolated the bands from 46 k-points that symmetry leaves distinct, and misses further points near the edges by about 5 meV.", "In an intermetallic compound of a transition metal, HSE06 can make the gap far too wide.", "Each mass is that of one parabolic band with as many holes and the same conductivity or Seebeck coefficient. Those are of the holes alone, and count the undoped crystal's own among them.", "While one sign of carrier conducts, the coefficient depends on how the relaxation time changes with energy, and not on its length. The second set of values has scattering in proportion to the density of states, which in doped crystals missed measurements by more, nearly always falling short, and sometimes had the wrong sign.", "Doping only moves the Fermi level in the static crystal's bands, which is crude at 10²¹ per cm³. Phonon drag and polarons are left out, and whether the crystal can be so doped or so heated isn't calculated."], "caution": "Some of these results are doubtful; see the notes after them.", "structure": {"cell": {"a": 9.327}, "sites": [["Ir", "8c", 0.25, 0.25, 0.25], ["Sb", "24g", 0, 0.1534, 0.3397]], "relaxed_in": "r²SCAN", "starting_structure": "a measured one from the Crystallography Open Database"}, "values": {"net_doping_per_cm3": [1e+18, 1e+19, 1e+20, 1e+21], "seebeck_coefficient_microvolt_per_K": {"300 K": [197, 67, 23, null], "600 K": [293, 130, 47, null], "900 K": [341, 184, 80, null]}, "seebeck_coefficient_with_scattering_by_density_of_states_microvolt_per_K": {"300 K": [139, 24, 1, null], "600 K": [222, 64, 2, null], "900 K": [272, 105, 7, null]}, "conductivity_over_relaxation_time_1e18_per_ohm_m_s": {"300 K": [0.26, 2.0, 12, null], "600 K": [0.22, 1.9, 11, null], "900 K": [0.2, 1.7, 10, null]}, "undoped_seebeck_coefficient_microvolt_per_K": {"600 K": 388, "900 K": 298}, "undoped_seebeck_coefficient_with_scattering_by_density_of_states_microvolt_per_K": {"600 K": 574, "900 K": 372}, "undoped_conductivity_over_relaxation_time_1e18_per_ohm_m_s": {"600 K": 0.0029, "900 K": 0.064}, "undoped_carriers_of_each_sign_per_cm3": {"600 K": 1e+16, "900 K": 2.9e+17}, "fermi_level_below_the_valence_band_top_eV": {"300 K": [0.02, 0.15, 0.48, null], "600 K": [-0.04, 0.13, 0.47, null], "900 K": [-0.12, 0.09, 0.42, null]}, "conductivity_mass_in_electron_masses": {"300 K": [0.11, 0.14, 0.23, null], "600 K": [0.13, 0.15, 0.25, null], "900 K": [0.15, 0.17, 0.27, null]}, "seebeck_mass_in_electron_masses": {"300 K": [0.093, 0.11, 0.16, null], "600 K": [0.1, 0.12, 0.17, null], "900 K": [0.12, 0.13, 0.2, null]}, "highest_power_factor_over_relaxation_time_1e10_W_per_m_K2_s": {"300 K": 1.1, "600 K": 3.2, "900 K": 7.2}, "doping_at_that_power_factor_per_cm3": {"300 K": 2e+18, "600 K": 1e+19, "900 K": 2e+20}, "seebeck_coefficient_at_that_power_factor_microvolt_per_K": {"300 K": 136, "600 K": 111, "900 K": 74}, "with_a_coefficient_of_at_least_100_microvolt_per_K": {"highest_power_factor_over_relaxation_time_1e10_W_per_m_K2_s": {"900 K": 6.5}, "doping_at_that_power_factor_per_cm3": {"900 K": 5e+19}, "seebeck_coefficient_at_that_power_factor_microvolt_per_K": {"900 K": 101}}, "gap_of_these_bands_eV": 0.7}, "ground_state": {"method": "r²SCAN", "program": "dft", "energy_above_hull_meV_per_atom": 0, "magnetic_order": "none"}, "notes_on_the_results": {"notes": ["The bands are r²SCAN's, corrected by a fit to HSE06's own levels at 33 k-points. Near the edges the fit misses a point that is left out of it by about 6 meV, on average.", "The bands have a gap of 0.70 eV, against a gap of 0.37 eV in r²SCAN with spin–orbit coupling. HSE06 was made self-consistent on a thin k-mesh, which can widen a narrow gap by about 0.05 eV.", "Within 0.3 eV of their top, the valence bands have maxima at Γ (one valley).", "The undoped crystal's own electrons and holes change the coefficient by 10 μV/K or more up to 10¹⁸ per cm³ at 900 K, and the second set's often at heavier doping and lower temperature too. Those values hang on the gap, and on giving electrons and holes the same relaxation time.", "The undoped values hang on the gap, and the coefficient above all on the assumption that electrons and holes have the same relaxation time. At 600 K they hold only for a perfect crystal, since a real one's defects can outnumber so few carriers. At 300 K the gap is too wide for the sums to give them.", "A null Seebeck coefficient at one doping is where the Fermi level would lie over 0.5 eV beyond the gap, which wasn't calculated.", "The highest power factor is sought among the dopings of 10¹⁷ to 10²¹ per cm³ that give the coefficient the carriers' own sign, and leave the Fermi level within 0.5 eV of the gap. At 900 K it is still rising at one of those limits. At 900 K its coefficient is under 100 μV/K in size, so the carriers' own conduction of heat would leave a poor thermoelectric.", "The remaining notes are on the crystal's structure and ground state.", "In r²SCAN, a gap as narrow as this crystal's is often half the real one, or less."]}, "run_times": {"this_property": ["r²SCAN+SOC single point with band energies, 6 runs (16 atoms, 4×4×4 k-mesh): from 10 s (bands at 3 k-points) to 50 s (bands at 50 k-points) on 16 vCPUs (AMD EPYC), summing to 2.7 min.", "Gaussian-process model of a hybrid's correction to the bands, 3 runs: 1 to 2 s each on 4 vCPUs (AMD EPYC), summing to 4 s.", "HSE06+SOC single point with band energies, 4 runs (16 atoms, 2×2×2 k-mesh, light settings): from 69 s (bands at 6 k-points) to 92 s (bands at 9 k-points) on 32 vCPUs (AMD EPYC), summing to 5.4 min.", "BoltzTraP2, band interpolation and Boltzmann transport (16 atoms, 11 bands, 46 irreducible k-points): 6 s on 4 vCPUs (AMD EPYC).", "BoltzTraP2, band interpolation and search for valleys (16 atoms, 11 bands, 46 irreducible k-points): 4 s on 4 vCPUs (AMD EPYC).", "Together these used 3.6 vCPU-hours."]}}